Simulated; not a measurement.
{"formula": "CsSb2F7", "space_group": "C2/c", "property": "Seebeck coefficient against doping and temperature", "of": {"carriers": "holes"}, "method": {"name": "Boltzmann equation at a constant relaxation time, on r²SCAN's bands with spin–orbit coupling", "program": "The DFT code and BoltzTraP2 26.3.1", "known_error": "In our only tests with gaps over 1 eV in r²SCAN, on three oxides and TiCoSb, whose gaps reach 2.2 eV, it fell short of all 14 measured coefficients, typically by a third. Our checks add no k-points between the lines that a note describes, so a value can occasionally be off by several times what they show, above all where many bands cross near an edge, as in a supercell."}, "notes": ["Each mass is that of one parabolic band with as many holes and the same conductivity or Seebeck coefficient.", "The values without an axis are for grains of all orientations side by side. In so low a symmetry the axes are the conductivity's principal ones, which are found anew at each doping and temperature.", "While one sign of carrier conducts, the coefficient depends on how the relaxation time changes with energy, and not on its length. The second set of values has scattering in proportion to the density of states, which in doped crystals missed measurements by more, nearly always falling short, and sometimes had the wrong sign.", "The highest power factor is sought among the dopings of 10¹⁷ to 10²¹ per cm³ that give the coefficient the carriers' own sign, and leave the Fermi level within 0.5 eV of the gap.", "Doping only moves the Fermi level in the static crystal's bands, which is crude at 10²¹ per cm³. Phonon drag and polarons are left out, and whether the crystal can be so doped or so heated isn't calculated.", "The remaining notes are on the crystal's structure and ground state.", "The gap of a halide in r²SCAN is typically 25 to 35% too narrow, by our tests."], "structure": {"cell": {"a": 19.306, "b": 6.877, "c": 5.516, "beta": 90.44}, "sites": [["Cs", "4c", 0.25, 0.25, 0], ["Sb", "8f", 0.0814, 0.2324, 0.5332], ["F", "4e", 0, 0.9203, 0.25], ["F", "8f", 0.0814, 0.3799, 0.8369], ["F", "8f", 0.1316, 0.0198, 0.6961], ["F", "8f", 0.1777, 0.3317, 0.4955]], "relaxed_in": "r²SCAN", "starting_structure": "a measured one from the Crystallography Open Database"}, "values": {"net_doping_per_cm3": [1e+18, 1e+19, 1e+20, 1e+21], "seebeck_coefficient_microvolt_per_K": {"300 K": [627, 429, 236, 68], "600 K": [697, 499, 302, 110], "900 K": [734, 536, 338, 143]}, "seebeck_coefficient_with_scattering_by_density_of_states_microvolt_per_K": {"300 K": [584, 386, 198, 53], "600 K": [666, 468, 272, 85], "900 K": [706, 508, 310, 116]}, "seebeck_coefficient_by_axis_microvolt_per_K": {"best conducting": {"300 K": [638, 440, 246, 78], "600 K": [712, 514, 316, 125], "900 K": [749, 550, 352, 156]}, "second": {"300 K": [632, 434, 240, 62], "600 K": [690, 492, 294, 92], "900 K": [720, 522, 323, 123]}, "third": {"300 K": [575, 377, 181, 16], "600 K": [642, 444, 246, 68], "900 K": [701, 502, 306, 134]}}, "conductivity_over_relaxation_time_1e18_per_ohm_m_s": {"300 K": [0.0085, 0.085, 0.83, 6.9], "600 K": [0.0071, 0.071, 0.7, 5.9], "900 K": [0.0057, 0.057, 0.56, 4.8]}, "conductivity_over_relaxation_time_by_axis_1e18_per_ohm_m_s": {"best conducting": {"300 K": [0.012, 0.12, 1.2, 11], "600 K": [0.011, 0.11, 1.1, 10], "900 K": [0.0095, 0.095, 0.94, 8.5]}, "second": {"300 K": [0.01, 0.1, 1.0, 8.6], "600 K": [0.0085, 0.085, 0.83, 6.8], "900 K": [0.0065, 0.065, 0.64, 5.1]}, "third": {"300 K": [0.0034, 0.034, 0.3, 1.1], "600 K": [0.0018, 0.018, 0.17, 0.91], "900 K": [0.0012, 0.012, 0.11, 0.78]}}, "fermi_level_below_the_valence_band_top_eV": {"300 K": [-0.13, -0.07, 0.0, 0.11], "600 K": [-0.31, -0.19, -0.07, 0.09], "900 K": [-0.51, -0.33, -0.15, 0.06]}, "conductivity_mass_in_electron_masses": {"300 K": [3.3, 3.3, 3.4, 4.1], "600 K": [4.0, 4.0, 4.0, 4.8], "900 K": [4.9, 4.9, 5.0, 5.9]}, "seebeck_mass_in_electron_masses": {"300 K": [2.8, 2.8, 2.8, 2.3], "600 K": [2.4, 2.4, 2.4, 2.0], "900 K": [2.2, 2.2, 2.1, 1.9]}, "highest_power_factor_over_relaxation_time_1e10_W_per_m_K2_s": {"300 K": 5.3, "600 K": 9.0, "900 K": 11}, "doping_at_that_power_factor_per_cm3": {"300 K": 3e+20, "600 K": 4e+20, "900 K": 6e+20}, "seebeck_coefficient_at_that_power_factor_microvolt_per_K": {"300 K": 160, "600 K": 179, "900 K": 188}, "gap_of_these_bands_eV": 4.81}, "ground_state": {"method": "r²SCAN", "program": "dft", "energy_above_hull_meV_per_atom": 0, "magnetic_order": "none"}, "notes_on_the_results": {"notes": ["The bands have a gap of 4.81 eV, against a gap of 4.84 eV without spin–orbit coupling.", "Within 0.3 eV of their top, the valence bands have maxima at the zone-boundary point k = (1, 0, 0) (one valley). Here k is in the reciprocal axes of the conventional cell. Valleys with a barrier of under 15 meV between them count as one. Where two bands cross, the interpolation can make the crossing look like a valley.", "The sums count the calculated bands' states within 1.2 eV of the band edges, with BoltzTraP2's limit on the Fermi function's argument (fd._FD_XMAX) set to 60. For the second set, our script finds the mean squared velocity at each energy in bins of 0.005 meV, on up to eight randomly shifted k-meshes.", "BoltzTraP2 interpolated the bands from 466 k-points that symmetry leaves distinct, and misses further points near the edges by about 1 meV. The crystal's lattice planes lie up to 9.7 Å apart, so each k-point near a band edge was put on a line of 16 across the zone, at right angles to those planes. As a check, the sums were repeated with lines of half as many, and with a Fourier series that is smoother from one line to the next, each time with other random shifts. That changes the given tables of Seebeck coefficients and conductivities by 1% or less, with a coefficient's size taken as at least 86 μV/K and at most 500."]}, "run_times": {"this_property": ["r²SCAN+SOC single point with band energies, 2 runs (20 atoms, 24 k-points): 25 s (bands at 39 k-points) and 34 s (bands at 77 k-points) on 16 vCPUs (AMD EPYC).", "r²SCAN+SOC single point with band energies, 2 runs (20 atoms, 24 k-points, bands at 190 k-points): 80 s to 2.8 min each on 16 vCPUs (Intel Xeon).", "BoltzTraP2, band interpolation and Boltzmann transport, 3 runs (20 atoms, 8 bands): from 13 s (238 irreducible k-points) to 18 s (466 irreducible k-points) on 4 vCPUs (AMD EPYC), summing to 46 s.", "BoltzTraP2, band interpolation and search for valleys (20 atoms, 8 bands, 92 irreducible k-points): 2 s on 4 vCPUs (AMD EPYC).", "Together these used 85 vCPU-minutes."]}}